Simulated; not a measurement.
{"formula": "SrV2O2F8", "space_group": "C2/m", "property": "Seebeck coefficient against doping and temperature", "of": {"carriers": "holes"}, "method": {"name": "Boltzmann equation at a constant relaxation time, on HSE06's bands with spin–orbit coupling, as our own script fitted them to its levels and r²SCAN's", "program": "The DFT code and BoltzTraP2 26.3.1", "known_error": "In our only tests with gaps over 1 eV in r²SCAN, on three oxides and TiCoSb, whose gaps reach 2.2 eV, it fell short of all 14 measured coefficients, typically by a third."}, "notes": ["BoltzTraP2 interpolated the bands from 226 k-points that symmetry leaves distinct, and misses further points near the edges by about 1 meV.", "Each mass is that of one parabolic band with as many holes and the same conductivity or Seebeck coefficient.", "The values without an axis are for grains of all orientations side by side. In so low a symmetry the axes are the conductivity's principal ones, which are found anew at each doping and temperature.", "While one sign of carrier conducts, the coefficient depends on how the relaxation time changes with energy, and not on its length. The second set of values has scattering in proportion to the density of states, which in doped crystals missed measurements by more, nearly always falling short, and sometimes had the wrong sign.", "Doping only moves the Fermi level in the static crystal's bands, which is crude at 10²¹ per cm³. Phonon drag and polarons are left out, and whether the crystal can be so doped or so heated isn't calculated.", "The remaining notes are on the crystal's structure and ground state.", "In our tests on thirteen oxides of pentavalent V, the gap in r²SCAN was from 13% narrower than the measured one to 30% wider, and more often wider."], "caution": "Some of these results are doubtful; see the notes after them.", "values": {"net_doping_per_cm3": [1e+18, 1e+19, 1e+20, 1e+21], "seebeck_coefficient_microvolt_per_K": {"300 K": [811, 613, 414, 217], "600 K": [857, 659, 460, 261], "900 K": [875, 677, 478, 278]}, "seebeck_coefficient_with_scattering_by_density_of_states_microvolt_per_K": {"300 K": [774, 576, 379, 191], "600 K": [856, 658, 460, 264], "900 K": [887, 689, 490, 292]}, "seebeck_coefficient_by_axis_microvolt_per_K": {"best conducting": {"300 K": [818, 620, 422, 222], "600 K": [866, 668, 470, 270], "900 K": [882, 684, 485, 285]}, "second": {"300 K": [820, 622, 424, 231], "600 K": [861, 663, 464, 264], "900 K": [879, 681, 482, 282]}, "third": {"300 K": [784, 586, 388, 189], "600 K": [822, 624, 425, 224], "900 K": [842, 643, 444, 244]}}, "conductivity_over_relaxation_time_1e18_per_ohm_m_s": {"300 K": [0.0049, 0.049, 0.49, 4.8], "600 K": [0.0039, 0.039, 0.39, 3.8], "900 K": [0.0032, 0.032, 0.32, 3.1]}, "conductivity_over_relaxation_time_by_axis_1e18_per_ohm_m_s": {"best conducting": {"300 K": [0.0079, 0.079, 0.79, 7.8], "600 K": [0.0067, 0.067, 0.67, 6.5], "900 K": [0.0057, 0.057, 0.57, 5.6]}, "second": {"300 K": [0.0035, 0.035, 0.35, 3.5], "600 K": [0.003, 0.03, 0.3, 2.9], "900 K": [0.0025, 0.025, 0.25, 2.4]}, "third": {"300 K": [0.0034, 0.034, 0.34, 3.2], "600 K": [0.0021, 0.021, 0.21, 2.0], "900 K": [0.0015, 0.015, 0.15, 1.4]}}, "fermi_level_below_the_valence_band_top_eV": {"300 K": [-0.18, -0.12, -0.06, 0.0], "600 K": [-0.42, -0.3, -0.18, -0.05], "900 K": [-0.66, -0.48, -0.3, -0.12]}, "conductivity_mass_in_electron_masses": {"300 K": [5.7, 5.7, 5.7, 5.9], "600 K": [7.2, 7.2, 7.2, 7.4], "900 K": [8.8, 8.8, 8.8, 9.0]}, "seebeck_mass_in_electron_masses": {"300 K": [12, 12, 12, 11], "600 K": [8.4, 8.4, 8.3, 8.0], "900 K": [6.4, 6.4, 6.4, 6.1]}, "highest_power_factor_over_relaxation_time_1e10_W_per_m_K2_s": {"300 K": 23, "600 K": 26, "900 K": 24}, "doping_at_that_power_factor_per_cm3": {"300 K": 1e+21, "600 K": 1e+21, "900 K": 1e+21}, "seebeck_coefficient_at_that_power_factor_microvolt_per_K": {"300 K": 217, "600 K": 261, "900 K": 278}, "gap_of_these_bands_eV": 5.27}, "structure": {"cell": {"a": 7.466, "b": 7.638, "c": 7.207, "beta": 116.1}, "sites": [["Sr", "2a", 0, 0, 0], ["V", "4i", 0.3461, 0, 0.7369], ["O", "4i", 0.3223, 0, 0.5116], ["F", "4i", 0.0954, 0, 0.7103], ["F", "4i", 0.3801, 0, 0.0963], ["F", "8j", 0.1433, 0.2683, 0.2048]], "relaxed_in": "r²SCAN+rVV10", "starting_structure": "a guess, made by putting other elements into another crystal's structure, and relaxing or resizing it with learned potentials"}, "ground_state": {"method": "r²SCAN+rVV10", "program": "dft", "energy_above_hull_meV_per_atom": 0, "magnetic_order": "none"}, "notes_on_the_results": {"notes": ["The holes are so heavy that they may hop rather than move in bands, which the calculation assumes.", "The bands are r²SCAN's, corrected by a fit to HSE06's own levels at 40 k-points. Near the edges the fit misses a point that is left out of it by about 3 meV, on average.", "The bands have a gap of 5.27 eV, against a gap of 3.64 eV in r²SCAN with spin–orbit coupling.", "Within 0.3 eV of their top, the valence bands have maxima at Γ (one valley), at the zone-boundary point k = (0.5, 0.5, −0.5) (one valley, 0.01 eV lower), at a point near k = (0.5, 0, −0.33) (2 valleys, 0.04 eV lower) and at the zone-boundary point k = (0.5, 0.5, −0.5) (2 valleys, 0.27 eV lower). Here k is in the reciprocal axes of the conventional cell. Valleys with a barrier of under 15 meV between them count as one.", "The highest power factor is sought among the dopings of 10¹⁷ to 10²¹ per cm³ that give the coefficient the carriers' own sign, and leave the Fermi level within 0.5 eV of the gap. At 300, 600 and 900 K it is still rising at one of those limits."]}, "run_times": {"this_property": ["r²SCAN single point, 2 runs (13 atoms): 11 s (54 k-points) and 20 s (243 k-points) on 4 vCPUs (AMD EPYC).", "r²SCAN single point with band energies (13 atoms, 54 k-points, bands at 89 k-points): 8 s on 16 vCPUs (AMD EPYC).", "r²SCAN single point with band energies (13 atoms, 54 k-points, bands at 5 k-points): 10 s on 4 vCPUs (AMD EPYC).", "r²SCAN+SOC single point with band energies, 5 runs (13 atoms, 54 k-points): from 11 s (bands at 10 k-points) to 25 s (bands at 73 k-points) on 16 vCPUs (AMD EPYC), summing to 90 s.", "Gaussian-process model of a hybrid's correction to the bands, 3 runs: 1 to 2 s each on 4 vCPUs (AMD EPYC), summing to 5 s.", "HSE06+SOC single point with band energies, 2 runs (13 atoms, 3×3×3 k-mesh, light settings): 55 s (bands at 18 k-points) and 63 s (bands at 12 k-points) on 16 vCPUs (AMD EPYC).", "BoltzTraP2, band interpolation and Boltzmann transport (13 atoms, 11 bands, 226 irreducible k-points): 3 s on 4 vCPUs (AMD EPYC).", "BoltzTraP2, band interpolation and search for valleys (13 atoms, 11 bands, 226 irreducible k-points): 1 s on 4 vCPUs (AMD EPYC).", "Together these used 61 vCPU-minutes."]}}